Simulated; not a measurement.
{"formula": "Ag2PbOsCl8", "space_group": "P2/m", "property": "electric field gradients and quadrupole couplings", "method": {"name": "r²SCAN+rVV10", "program": "dft", "known_error": "These runs use the DFT code's usual PAW data, as the ground state did."}, "notes": ["The gradients are for atoms at rest. Vzz is the tensor's principal value of largest size. A coupling is the size of eQVzz/h, for the isotope's tabulated quadrupole moment Q (Stone, IAEA, INDC(NDS)-0833, 2021). A site's number counts its element's sites in the structure's order.", "Spin–orbit coupling is left out, which can move the gradients at and beside Pb and Os. In our tests it moved some heavy elements' by next to nothing, and Bi's in Bi₂Se₃ by over half.", "We haven't compared a gradient at Pb and Os with measurement, so the known error doesn't cover it.", "The gradients are those of the magnetic state, whose order, uneven filling of the orbitals or slight distortion can give a site a gradient or an asymmetry that the structure's symmetry forbids. Where it makes a site's atoms differ, the largest is given. An NQR line leaves out the hyperfine field of that order, which would split it.", "The gradient at Os depends on how its open d shell is filled, which spin–orbit coupling, left out here, can change. In our tests on four salts of Fe with nearly degenerate d orbitals, the splittings were mostly 1.6 to 3 times too large.", "The remaining notes are on the crystal's structure and ground state.", "Without a U, r²SCAN+rVV10 can turn an insulating oxide or halide with moments into a metal.", "The magnetic orders were compared without spin–orbit coupling, which is strong on Os, and can change which is lowest.", "r²SCAN+rVV10 can give a metal moments that are too large, or that the real one lacks, and can choose the wrong order."], "caution": "Some of these results are doubtful; see the notes after them.", "structure": {"cell": {"a": 5.824, "b": 8.133, "c": 6.61, "beta": 111.2}, "sites": [["Ag", "2i", 0, 0.2388, 0], ["Pb", "1c", 0, 0, 0.5], ["Os", "1f", 0, 0.5, 0.5], ["Cl", "2m", 0.2832, 0, 0.2242], ["Cl", "2n", 0.2116, 0.5, 0.2636], ["Cl", "4o", 0.2615, 0.2959, 0.7134]], "relaxed_in": "r²SCAN+rVV10", "starting_structure": "a calculated one from the Alexandria database"}, "values": {"sites": {"Ag": {"Vzz_1e21_V_per_m2": 4.24, "asymmetry": 0.69}, "Pb": {"Vzz_1e21_V_per_m2": 25.4, "asymmetry": 0.03}, "Os": {"Vzz_1e21_V_per_m2": 16.0, "asymmetry": 0.79, "Vzz_axis": "at 67° to its shortest bond (to Cl)", "isotope": "189Os", "quadrupole_coupling_size_MHz": 332, "highest_NQR_line_MHz": 183}, "Cl1": {"Vzz_1e21_V_per_m2": -2.67, "asymmetry": 0.22, "isotope": "35Cl", "quadrupole_coupling_size_MHz": 5.27, "highest_NQR_line_MHz": 2.65}, "Cl2": {"Vzz_1e21_V_per_m2": 13.5, "asymmetry": 0.29, "isotope": "35Cl", "quadrupole_coupling_size_MHz": 26.7, "highest_NQR_line_MHz": 13.6}, "Cl3": {"Vzz_1e21_V_per_m2": 14.3, "asymmetry": 0.33, "isotope": "35Cl", "quadrupole_coupling_size_MHz": 28.3, "highest_NQR_line_MHz": 14.4}}}, "ground_state": {"method": "r²SCAN+rVV10", "program": "dft", "energy_above_hull_meV_per_atom": 46, "magnetic_order": "antiferromagnetic"}, "notes_on_the_results": {"notes": ["At Os, a coarser mesh of k-points changes the gradient by 14%.", "By Löwdin's projections in the DFT code, Os's d orbitals hold 6.46 electrons, and dxy + dx²−y² − (dxz + dyz)/2 − dz² is +0.21, with z along the axis of Vzz. These counts move charge from anions to cations, so they compare only between sites with like neighbours, and to about 0.03 electron. A positive imbalance makes Vzz more positive, but uneven p orbitals, which aren't counted, often outweigh it.", "At Ag, Pb, Cl1, Cl2 and Cl3, a coarser mesh of k-points may change the gradient by up to a quarter, or by 0.04 × 10²¹ V/m² where it is small.", "The remaining notes are on the crystal's structure and ground state.", "The crystal's relaxation began in space group P-1 with 12 atoms in the primitive cell, and ended within 0.03 Å of the higher symmetry of space group P2/m.", "Spin–orbit coupling takes the ground state's density of states at the Fermi level from 0.24 to 0.33 per eV per atom."]}, "run_times": {"this_property": ["r²SCAN+rVV10 single point with electric field gradients (24 atoms, 320 k-points, spin-polarised): 3.4 min on 16 vCPUs (Intel Xeon).", "r²SCAN+rVV10 single point with electric field gradients on a coarser k-mesh as a check (24 atoms, 144 k-points, spin-polarised): 1.7 min on 16 vCPUs (Intel Xeon).", "r²SCAN+rVV10 single point (24 atoms, 168 k-points, spin-polarised): 1.9 min on 16 vCPUs (Intel Xeon).", "Together these used 1.9 vCPU-hours."]}}